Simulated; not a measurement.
{"formula": "KAl2(PO4)2(OH)·4H2O", "space_group": "Pba2", "property": "dielectric response", "method": {"name": "r²SCAN perturbation theory for the field, and r²SCAN+rVV10 finite displacements for the vibrations, at 0 K", "program": "dft"}, "notes": ["Harmonic stretches of bonds to H lie several per cent above the real ones.", "Any group that turns in the real crystal, and would add to the static permittivity, is held here in one orientation.", "The indices and the reflectance, at normal incidence, hold well below the gap and above the vibrations, and the polarisability is by Clausius and Mossotti's relation. A single permittivity is a mean over directions, and the single index and the reflectance follow from the mean electronic permittivity. The principal indices are listed lowest first, and the birefringence is their spread.", "Tensors have x along a and y in the plane of a and b, and a Born tensor is that of the atom at its site's listed position, with a row for each direction of the field. An element's sites are numbered in the structure's order.", "The listed frequencies are harmonic, at Γ and transverse, with each degenerate set given once. Stability away from Γ wasn't calculated.", "The static permittivity is for a cell that keeps its shape, so it leaves out any part from a piezoelectric strain.", "The remaining notes are on the crystal's structure and ground state.", "The gap in r²SCAN+rVV10 is typically 20 to 30% too narrow, by our tests."], "structure": {"cell": {"a": 9.239, "b": 9.784, "c": 5.455}, "sites": [["K", "2a", 0, 0, -0.0121], ["Al", "4c", 0.143, 0.3916, 0.0412], ["H", "2b", 0, 0.5, 0.3631], ["H", "4c", 0.0153, 0.7354, 0.3512], ["H", "4c", 0.1501, 0.2217, 0.3891], ["H", "4c", 0.2091, 0.8759, 0.4342], ["H", "4c", 0.2381, 0.5325, 0.4114], ["P", "4c", 0.1466, 0.6744, 0.7867], ["O", "2b", 0, 0.5, 0.1868], ["O", "4c", 0.0195, 0.3294, 0.8025], ["O", "4c", 0.0753, 0.2425, 0.2644], ["O", "4c", 0.1854, 0.7045, 0.5169], ["O", "4c", 0.2141, 0.5361, 0.8564], ["O", "4c", 0.202, 0.7867, 0.9573], ["O", "4c", 0.2288, 0.9519, 0.3199]], "relaxed_in": "r²SCAN+rVV10", "starting_structure": "a calculated one from the Materials Project"}, "values": {"static_permittivity": 5.99, "electronic_permittivity": 2.43, "ionic_permittivity": 3.56, "refractive_index": 1.56, "principal_refractive_indices": [1.553, 1.556, 1.563], "birefringence": 0.01, "reflectance_below_the_gap": 0.047, "electronic_polarisability_Å3_per_formula_unit": 19.0, "static_permittivity_tensor": [[5.63, 0, 0], [0, 7.63, 0], [0, 0, 4.7]], "electronic_permittivity_tensor": [[2.42, 0, 0], [0, 2.44, 0], [0, 0, 2.41]], "born_charges_e": [{"site": "K", "mean": 1.22, "tensor": [[1.38, -0.07, 0], [-0.04, 1.29, 0], [0, 0, 0.98]]}, {"site": "Al", "mean": 3.05, "tensor": [[3.04, -0.11, 0.21], [-0.19, 3.08, -0.1], [-0.13, -0.02, 3.01]]}, {"site": "H1", "mean": 0.4, "tensor": [[0.43, 0.03, 0], [0.02, 0.45, 0], [0, 0, 0.32]]}, {"site": "H2", "mean": 0.62, "tensor": [[0.92, -0.09, 0.3], [-0.07, 0.39, -0.06], [0.36, -0.1, 0.55]]}, {"site": "H3", "mean": 0.69, "tensor": [[1.06, -0.19, 0.45], [-0.24, 0.42, -0.09], [0.5, -0.08, 0.6]]}, {"site": "H4", "mean": 0.66, "tensor": [[0.4, 0.23, -0.07], [0.18, 1.1, -0.33], [-0.07, -0.4, 0.47]]}, {"site": "H5", "mean": 0.61, "tensor": [[0.39, -0.11, -0.07], [-0.17, 0.96, 0.28], [-0.09, 0.33, 0.48]]}, {"site": "P", "mean": 3.38, "tensor": [[3.21, 0.43, -0.02], [0.21, 3.34, 0], [-0.14, -0.05, 3.59]]}, {"site": "O1", "mean": -1.31, "tensor": [[-1.37, 0.23, 0], [0.24, -1.31, 0], [0, 0, -1.24]]}, {"site": "O2", "mean": -1.63, "tensor": [[-2.33, -0.17, -0.39], [-0.17, -1.17, -0.14], [-0.34, -0.11, -1.38]]}, {"site": "O3", "mean": -1.2, "tensor": [[-1.45, 0.11, -0.12], [0.11, -1.04, 0.16], [0.01, 0.17, -1.11]]}, {"site": "O4", "mean": -1.79, "tensor": [[-1.55, -0.17, 0.28], [-0.14, -1.6, 0.24], [0.35, 0.28, -2.22]]}, {"site": "O5", "mean": -1.65, "tensor": [[-1.33, 0.13, -0.02], [0.24, -2.26, 0.52], [-0.02, 0.46, -1.37]]}, {"site": "O6", "mean": -1.7, "tensor": [[-1.6, -0.63, -0.37], [-0.62, -1.93, -0.6], [-0.36, -0.58, -1.58]]}, {"site": "O7", "mean": -1.19, "tensor": [[-0.99, -0.12, 0.14], [-0.14, -1.49, 0.02], [0.14, -0.06, -1.08]]}], "infrared_active_frequencies_cm-1": [82, 83, 99, 103, 114, 118, 118, 127, 136, 143, 174, 180, 181, 182, 184, 186, 196, 212, 215, 228, 238, 239, 240, 244, 251, 252, 271, 273, 284, 296, 300, 302, 308, 309, 317, 322, 331, 340, 341, 357, 364, 368, 382, 383, 387, 391, 402, 412, 413, 429, 436, 453, 454, 462, 490, 507, 508, 533, 554, 554, 581, 593, 597, 597, 622, 633, 648, 652, 653, 657, 661, 667, 679, 680, 689, 778, 815, 835, 865, 914, 962, 966, 978, 982, 1000, 1002, 1003, 1034, 1039, 1052, 1060, 1066, 1074, 1085, 1090, 1095, 1101, 1103, 1110, 1153, 1157, 1565, 1571, 1581, 1627, 1633, 1646, 3192, 3192, 3207, 3289, 3296, 3298, 3350, 3354, 3371, 3422, 3427, 3458, 3800], "permittivity_that_each_adds": [0.0, 0.0, 0.16, 0.14, 0.18, 0.03, 0.01, 0.0, 0.0, 0.01, 0.12, 0.0, 0.03, 0.07, 0.21, 0.01, 0.0, 0.0, 0.11, 0.01, 0.0, 0.14, 0.13, 0.04, 0.01, 0.07, 0.03, 0.01, 0.06, 0.0, 0.02, 0.03, 0.0, 0.0, 0.09, 0.02, 0.0, 0.03, 0.0, 0.08, 0.01, 0.03, 0.0, 0.05, 0.01, 0.01, 0.08, 0.06, 0.01, 0.12, 0.01, 0.0, 0.08, 0.0, 0.0, 0.03, 0.08, 0.22, 0.03, 0.02, 0.03, 0.06, 0.03, 0.01, 0.01, 0.07, 0.01, 0.0, 0.02, 0.01, 0.0, 0.04, 0.0, 0.0, 0.03, 0.0, 0.0, 0.04, 0.02, 0.05, 0.01, 0.01, 0.02, 0.0, 0.0, 0.02, 0.0, 0.05, 0.02, 0.01, 0.04, 0.04, 0.03, 0.02, 0.02, 0.0, 0.03, 0.0, 0.0, 0.0, 0.0, 0.0, 0.0, 0.0, 0.0, 0.0, 0.01, 0.0, 0.01, 0.0, 0.0, 0.01, 0.02, 0.0, 0.01, 0.01, 0.01, 0.0, 0.0, 0.0], "other_optical_frequencies_cm-1": [92, 126, 147, 168, 174, 229, 238, 251, 270, 288, 302, 322, 367, 384, 392, 448, 451, 498, 522, 558, 576, 634, 676, 765, 892, 905, 956, 1008, 1045, 1075, 1125, 1180, 1585, 1625, 3212, 3312, 3358, 3469, 3800], "highest_polar_longitudinal_frequency_cm-1": 3802}, "measured": ["Measured: refractive index 1.538 (minyulite, at 589 nm, greatest principal value).", "Measured: refractive index 1.534 (minyulite, at 589 nm, middle principal value)."], "ground_state": {"method": "r²SCAN+rVV10", "program": "dft", "energy_above_hull_meV_per_atom": 0, "magnetic_order": "none"}, "notes_on_the_results": {"notes": ["Light that passes straight through the layers has indices of 1.556 and 1.563, which differ by 0.007.", "For a field straight across the layers the static permittivity is 4.70. Of the 3.56 that the ions add to the mean permittivity, 0.22 comes from the vibration at 533 cm⁻¹ (kinetic energy 45% O, 41% Al and 11% H). The lowest vibration that adds 0.1 or more is at 99 cm⁻¹ (55% O and 33% K), and adds 0.16. The polar vibrations' mean frequency, weighted by what each adds and taken over inverse squares, is 212 cm⁻¹.", "The lowest optical vibration's kinetic energy is 71% O and 19% P, and the highest one's 94% H."], "on_the_method": {"known_error": "In our tests against measurements, in r²SCAN, electronic permittivities of main-group and closed-shell compounds were typically 4% too high (65 crystals), and static ones under 20 were 4% off (85, mostly measured at room temperature), but no tested crystal was molecular or hydrogen-bonded."}}, "run_times": {"this_property": ["r²SCAN+rVV10 finite-difference Γ-point phonons with their ground state (54 atoms, 24 k-points): 17 min on 16 vCPUs (Intel Xeon).", "r²SCAN DFPT permittivity and Born charges with their ground state (54 atoms, 24 k-points, further k-points of its own for the field's response): 24 s on 16 vCPUs (AMD EPYC).", "Together these used 4.7 vCPU-hours."]}}